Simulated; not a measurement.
{"formula": "C7H14O6", "space_group": "C2", "property": "Bader charges", "method": {"name": "r²SCAN+rVV10, with Bader's analysis of the density", "program": "our DFT code", "known_error": "In our tests on over 100 crystals, our DFT code's and VASP's mean charges of an element differed by 0.01 e in the median, and by about 0.3 e at most, in perchlorates, where our DFT code's match a calculation with all the electrons."}, "notes": ["Sites are numbered by element in the order of the structure's list, and are given only where an element's atoms differ by 0.05 e or more.", "A Bader charge is not an oxidation state: in a salt it's usually smaller, and in an alloy it also counts how the atoms share the space.", "Our own script averages the atoms' charges, and gives any maximum of the density on a bond between two like atoms of a non-metal or metalloid to those atoms.", "The remaining notes are on the crystal's structure and ground state.", "In a crystal of molecules, the gap in r²SCAN+rVV10 was typically 35 to 45% narrower than by G₀W₀ in our tests."], "values": {"mean_charges_e": {"C": 0.58, "H": 0.21, "O": -1.17}, "charges_of_unlike_sites_e": {"C1": 0.53, "C2": 0.51, "C3": 0.49, "C4": 0.55, "C5": 1.02, "C6": 0.45, "C7": 0.54, "H1": 0.63, "H2": 0.02, "H3": 0.02, "H4": 0.04, "H5": 0.06, "H6": 0.03, "H7": 0.64, "H8": 0.64, "H9": 0.02, "H10": 0.03, "H11": 0.05, "H12": 0.05, "H13": 0.05, "H14": 0.64, "O1": -1.2, "O2": -1.2, "O3": -1.11, "O4": -1.21, "O5": -1.13, "O6": -1.19}, "mean_basin_volumes_Å3": {"C": 6.4, "H": 5.0, "O": 14.4}}, "structure": {"cell": {"a": 14.75, "b": 5.422, "c": 10.393, "beta": 100.26}, "sites": [["C", "4c", 0.0114, 0, 0.2055], ["C", "4c", 0.034, 0.794, 0.7284], ["C", "4c", 0.0626, 0.1642, 0.8697], ["C", "4c", 0.0966, 0.913, 0.6441], ["C", "4c", 0.1681, 0.0784, 0.7277], ["C", "4c", 0.2014, 0.5366, 0.1002], ["C", "4c", 0.2275, 0.2093, 0.641], ["H", "4c", 0.0301, 0.4734, 0.3247], ["H", "4c", 0.031, 0.3235, 0.9086], ["H", "4c", 0.0525, 0.9194, 0.1376], ["H", "4c", 0.055, 0.0341, 0.5725], ["H", "4c", 0.076, 0.6785, 0.802], ["H", "4c", 0.1034, 0.0624, 0.9513], ["H", "4c", 0.1027, 0.6967, 0.4962], ["H", "4c", 0.1299, 0.0639, 0.3165], ["H", "4c", 0.1422, 0.5234, 0.1504], ["H", "4c", 0.1842, 0.2511, 0.5464], ["H", "4c", 0.1874, 0.4363, 0.0081], ["H", "4c", 0.214, 0.73, 0.0806], ["H", "4c", 0.219, 0.5811, 0.3763], ["H", "4c", 0.2242, 0.5578, 0.6769], ["O", "4c", 0.0348, 0.6468, 0.3499], ["O", "4c", 0.0691, 0.1464, 0.3], ["O", "4c", 0.1213, 0.2636, 0.7873], ["O", "4c", 0.1431, 0.7385, 0.5793], ["O", "4c", 0.2194, 0.9246, 0.8229], ["O", "4c", 0.2299, 0.9261, 0.3017]], "relaxed_in": "r²SCAN+rVV10", "starting_structure": "a measured one from the Crystallography Open Database"}, "ground_state": {"method": "r²SCAN+rVV10", "program": "our DFT code", "energy_above_hull_meV_per_atom": 217, "magnetic_order": "none"}, "notes_on_the_results": {"notes": ["The remaining notes are on the crystal's structure and ground state.", "Its volume ends 6% smaller than in the measured structure from which it began. The calculation leaves out thermal and zero-point expansion."]}, "run_times": {"this_property": ["Our DFT code, r²SCAN+rVV10 single point with Bader charges (54 atoms, 108 k-points): 37 s on 16 vCPUs (AMD EPYC)."]}}